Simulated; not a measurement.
{"formula": "Ba3ZrSn2O9", "space_group": "P-3m1", "property": "Seebeck coefficient against doping and temperature", "of": {"carriers": "electrons"}, "method": {"name": "Boltzmann equation at a constant relaxation time, on HSE06's bands with spin–orbit coupling, as our own script fitted them to its levels and r²SCAN's", "program": "The DFT code and BoltzTraP2 26.3.1", "known_error": "In our only tests with gaps over 1 eV in r²SCAN, on three oxides and TiCoSb, whose gaps reach 2.2 eV, it fell short of all 14 measured coefficients, typically by a third."}, "notes": ["BoltzTraP2 interpolated the bands from 157 k-points that symmetry leaves distinct, and misses further points near the edges by about 3 meV.", "Each mass is that of one parabolic band with as many electrons and the same conductivity or Seebeck coefficient.", "The values without an axis are for grains of all orientations side by side.", "While one sign of carrier conducts, the coefficient depends on how the relaxation time changes with energy, and not on its length. The second set of values has scattering in proportion to the density of states, which in doped crystals missed measurements by more, nearly always falling short, and sometimes had the wrong sign.", "The highest power factor is sought among the dopings of 10¹⁷ to 10²¹ per cm³ that give the coefficient the carriers' own sign, and leave the Fermi level within 0.5 eV of the gap.", "Doping only moves the Fermi level in the static crystal's bands, which is crude at 10²¹ per cm³. Phonon drag and polarons are left out, and whether the crystal can be so doped or so heated isn't calculated.", "The remaining notes are on the crystal's structure and ground state.", "The gap in r²SCAN is typically 20 to 30% too narrow, by our tests."], "caution": "Some of these results are doubtful; see the notes after them.", "structure": {"cell": {"a": 5.875, "c": 7.197}, "sites": [["Ba", "1a", 0, 0, 0], ["Ba", "2d", "1/3", "2/3", 0.3302], ["Zr", "1b", 0, 0, 0.5], ["Sn", "2d", "1/3", "2/3", 0.8339], ["O", "3e", 0.5, 0, 0], ["O", "6i", 0.1677, 0.8323, 0.6683]], "relaxed_in": "r²SCAN", "starting_structure": "a calculated one from the Alexandria database"}, "values": {"net_doping_per_cm3": [1e+18, 1e+19, 1e+20, 1e+21], "seebeck_coefficient_microvolt_per_K": {"300 K": [-357, -172, -49, null], "600 K": [-448, -254, -94, null], "900 K": [-502, -306, -132, null]}, "seebeck_coefficient_with_scattering_by_density_of_states_microvolt_per_K": {"300 K": [-307, -131, -27, null], "600 K": [-397, -206, -57, null], "900 K": [-448, -253, -84, null]}, "seebeck_coefficient_by_axis_microvolt_per_K": {"a": {"300 K": [-358, -172, -50, null], "600 K": [-449, -256, -96, null], "900 K": [-505, -309, -135, null]}, "c": {"300 K": [-355, -170, -46, null], "600 K": [-443, -250, -88, null], "900 K": [-494, -298, -120, null]}}, "conductivity_over_relaxation_time_1e18_per_ohm_m_s": {"300 K": [0.081, 0.8, 7.3, null], "600 K": [0.078, 0.77, 7.2, null], "900 K": [0.074, 0.74, 6.9, null]}, "conductivity_over_relaxation_time_by_axis_1e18_per_ohm_m_s": {"a": {"300 K": [0.091, 0.9, 8.4, null], "600 K": [0.088, 0.87, 8.2, null], "900 K": [0.085, 0.84, 8.0, null]}, "c": {"300 K": [0.061, 0.6, 5.2, null], "600 K": [0.057, 0.57, 5.0, null], "900 K": [0.053, 0.53, 4.7, null]}}, "fermi_level_above_the_conduction_band_bottom_eV": {"300 K": [-0.04, 0.03, 0.21, null], "600 K": [-0.14, -0.01, 0.2, null], "900 K": [-0.26, -0.07, 0.18, null]}, "conductivity_mass_in_electron_masses": {"300 K": [0.35, 0.35, 0.38, null], "600 K": [0.36, 0.37, 0.39, null], "900 K": [0.38, 0.38, 0.41, null]}, "seebeck_mass_in_electron_masses": {"300 K": [0.35, 0.35, 0.36, null], "600 K": [0.35, 0.35, 0.36, null], "900 K": [0.36, 0.36, 0.37, null]}, "highest_power_factor_over_relaxation_time_1e10_W_per_m_K2_s": {"300 K": 2.5, "600 K": 6.8, "900 K": 12}, "doping_at_that_power_factor_per_cm3": {"300 K": 2e+19, "600 K": 5e+19, "900 K": 9e+19}, "seebeck_coefficient_at_that_power_factor_microvolt_per_K": {"300 K": -130, "600 K": -135, "900 K": -139}, "gap_of_these_bands_eV": 4.47}, "ground_state": {"method": "r²SCAN", "program": "dft", "energy_above_hull_meV_per_atom": 0, "magnetic_order": "none"}, "notes_on_the_results": {"notes": ["The bands are r²SCAN's, corrected by a fit to HSE06's own levels at 36 k-points. Near the edges the fit misses a point that is left out of it by about 4 meV, on average.", "The bands have a gap of 4.47 eV, against a gap of 3.52 eV in r²SCAN with spin–orbit coupling.", "Within 0.3 eV of their bottom, the conduction bands have minima at Γ (one valley).", "A null Seebeck coefficient at one doping is where the Fermi level would lie over 0.5 eV beyond the gap, which wasn't calculated."]}, "run_times": {"this_property": ["r²SCAN+SOC single point with band energies, 5 runs (15 atoms, 4×4×4 k-mesh): from 8 s (bands at 6 k-points) to 29 s (bands at 80 k-points) on 16 vCPUs (AMD EPYC), summing to 93 s.", "Gaussian-process model of a hybrid's correction to the bands, 3 runs: 2 s each on 4 vCPUs (AMD EPYC), summing to 6 s.", "HSE06+SOC single point with band energies, 2 runs (15 atoms, 18 k-points, light settings): 1.9 min (bands at 12 k-points) and 2.6 min (bands at 18 k-points) on 16 vCPUs (AMD EPYC).", "BoltzTraP2, band interpolation and Boltzmann transport (15 atoms, 15 bands, 157 irreducible k-points): 7 s on 4 vCPUs (AMD EPYC).", "BoltzTraP2, band interpolation and search for valleys (15 atoms, 15 bands, 157 irreducible k-points): 4 s on 4 vCPUs (AMD EPYC).", "Together these used 99 vCPU-minutes."]}}